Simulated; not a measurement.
{"formula": "Ti2AuZn", "space_group": "P4/mmm", "property": "plasma frequency and Fermi velocity", "method": {"name": "r²SCAN", "program": "The DFT code and BoltzTraP2 26.3.1", "known_error": "In our tests on 28 metals, its plasma frequencies missed the measured ones by 13% in the median and were mostly too high, most of all in the magnets Fe and FeSn, at 1.7 and 2.6 times the measured."}, "notes": ["BoltzTraP2 interpolated the bands from 160 irreducible k-points. The sums over the Fermi surface are at 300 K, without spin–orbit coupling. The plasma frequency is Drude's, unscreened. All electrons are taken to have one mean free path λ, which isn't calculated. Correlations that make electrons heavier are left out.", "These are the figures of the magnetic order that is given, and can change much with that order.", "The remaining notes are on the crystal's structure and ground state.", "r²SCAN can give a metal moments that are too large, or that the real one lacks, and can choose the wrong order."], "structure": {"cell": {"a": 4.012, "c": 4}, "sites": [["Ti", "2e", 0, 0.5, 0.5], ["Au", "1a", 0, 0, 0], ["Zn", "1c", 0.5, 0.5, 0]], "relaxed_in": "r²SCAN", "starting_structure": "a calculated one from the Alexandria database"}, "values": {"plasma_frequency_eV": 4.89, "rms_fermi_velocity_1e5_m_per_s": 5.02, "resistivity_times_mean_free_path_1e-16_ohm_m2": 10.9, "lowest_plasma_frequency_eV": 4.26, "highest_plasma_frequency_eV": 5.18, "resistivity_times_mean_free_path_along_best_axis_1e-16_ohm_m2": 9.52, "resistivity_times_mean_free_path_along_worst_axis_1e-16_ohm_m2": 15.6}, "ground_state": {"method": "r²SCAN", "program": "dft", "energy_above_hull_meV_per_atom": 4, "magnetic_order": "antiferromagnetic"}, "notes_on_the_results": {"notes": ["The plasma frequency is 5.18 eV in the ab plane and 4.26 along c, with a root mean square of 4.89. On their own k-mesh, these sums have 0.58 states per eV and atom at the Fermi level.", "The resistivity times λ is 9.52 × 10⁻¹⁶ Ω m² in the ab plane and 15.6 along c, with a harmonic mean of 10.9."]}, "run_times": {"this_property": ["r²SCAN single point with band energies, 3 runs (8 atoms, 1,728 k-points, spin-polarised): from 20 s (bands at 65 k-points) to 34 s (bands at 320 k-points) on 16 vCPUs (AMD EPYC), summing to 80 s.", "BoltzTraP2, band interpolation and Boltzmann transport, 2 runs (8 atoms, 16 bands): 8 s (65 irreducible k-points) and 10 s (160 irreducible k-points) on 4 vCPUs (AMD EPYC).", "Together these used 23 vCPU-minutes."]}}